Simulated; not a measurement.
{"formula": "Er6CoBr10", "space_group": "P-1", "property": "dielectric response", "method": {"name": "PBEsol+U (U = 3.32 eV on Co) perturbation theory, at 0 K", "program": "our DFT code", "known_error": "In our tests of PBEsol on magnetic insulators, nearly all with a U, the electronic permittivity was typically 17% above the measured one (17 crystals, whose mean errors ran from 5 to 40%), and the static one typically 15% off, mostly too high, and at worst by about 43% (19, many measured at room temperature)."}, "notes": ["The remaining notes are on the crystal's structure and ground state.", "Er is calculated as trivalent, with its 4f electrons held in the core, so their moment and levels are left out. Its PAW file is pslibrary's, regenerated with an added f projector that was set by agreement with VASP.", "r²SCAN+rVV10 can choose the wrong magnetic order, or give one to a crystal that really has none."], "caution": "The crystal's structure or ground state is in some doubt; see the notes after the results.", "structure": {"cell": {"a": 7.11, "b": 8.77, "c": 8.919, "alpha": 108.28, "beta": 97.33, "gamma": 105.54}, "sites": [["Er", "2i", 0.0289, 0.7131, 0.9134], ["Er", "2i", 0.1201, 0.0433, 0.7517], ["Er", "2i", 0.3629, 0.1362, 0.1775], ["Co", "1a", 0, 0, 0], ["Br", "2i", 0.088, 0.3739, 0.8204], ["Br", "2i", 0.2064, 0.7325, 0.6442], ["Br", "2i", 0.2656, 0.0899, 0.4661], ["Br", "2i", 0.3597, 0.4648, 0.2771], ["Br", "2i", 0.4499, 0.8141, 0.0893]], "relaxed_in": "r²SCAN+rVV10", "starting_structure": "a calculated one from the Materials Project"}, "values": {"static_permittivity": null, "electronic_permittivity": null, "ionic_permittivity": null, "refractive_index": null, "principal_refractive_indices": null, "birefringence": null, "reflectance_below_the_gap": null, "electronic_polarisability_Å3_per_formula_unit": null, "static_permittivity_tensor": null, "electronic_permittivity_tensor": null, "born_charges_e": null, "infrared_active_frequencies_cm-1": null, "permittivity_that_each_adds": null, "other_optical_frequencies_cm-1": null, "highest_polar_longitudinal_frequency_cm-1": null}, "ground_state": {"method": "r²SCAN+rVV10", "program": "our DFT code", "energy_above_hull_meV_per_atom": 0, "magnetic_order_without_4f_moments": "ferromagnetic", "kind_of_order_is_decided_in_this_method": false}, "notes_on_the_results": {"notes": ["No permittivity is given. In r²SCAN+rVV10 the gap is under 0.3 eV, so the crystal was relaxed again in PBEsol+U, with a U of 3.32 eV on Co. These results are for that crystal, and the structure that is given is the one from which it began. The new cell is 0.4% larger. In PBEsol+U the crystal has no gap, so it screens a steady field completely.", "The remaining notes are on the crystal's structure and ground state.", "The magnetic order is undecided, since the lowest states are too close to rank with confidence.", "The gap depends on the order: in r²SCAN+rVV10 and on the same k-points, another state, with opposed spins and no net moment, has a gap that is 0.11 eV wider.", "In r²SCAN+rVV10, a gap as narrow as this crystal's is often half the real one, or less."]}, "run_times": {"this_property": ["Our DFT code, r²SCAN+U+rVV10 single point, 10 runs (17 atoms, spin-polarised): from 7 s (12 k-points, light settings) to 46 s (96 k-points) on 16 vCPUs, summing to 3.7 min.", "Our DFT code, r²SCAN+U+rVV10 search for the lowest filling of the orbitals, 2 runs (17 atoms, 8 k-points, spin-polarised, light settings): 42 to 46 s each on 4 vCPUs (AMD EPYC).", "Our DFT code, r²SCAN+U+rVV10 relaxation (17 atoms, 36 k-points, spin-polarised, 7 steps): 36 s on 16 vCPUs (AMD EPYC).", "Our DFT code, PBEsol+U single point, 5 runs (17 atoms, spin-polarised): from 20 s (36 k-points) to 2.2 min (200 k-points) on 16 vCPUs, summing to 4.0 min.", "Our DFT code, PBEsol+U single point, 4 runs (17 atoms, 12 k-points, spin-polarised, light settings): 13 to 18 s each on 4 vCPUs (AMD EPYC), summing to 62 s.", "Our DFT code, PBEsol+U search for the lowest filling of the orbitals, 2 runs (17 atoms, 8 k-points, spin-polarised, light settings): 12 s each on 4 vCPUs (AMD EPYC).", "Our DFT code, PBEsol+U relaxation (17 atoms, 96 k-points, spin-polarised, 7 steps): 7.6 min on 16 vCPUs (Intel Xeon).", "Our DFT code, PBEsol+U single point with band energies, 3 runs (17 atoms, 200 k-points, spin-polarised): from 67 s (bands at 59 k-points) to 5.0 min (bands at 294 k-points) on 16 vCPUs, summing to 8.9 min.", "Together these used 6.8 vCPU-hours."]}}